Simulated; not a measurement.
{"formula": "Ca2SnS", "space_group": "R-3m", "property": "Bader charges", "method": {"name": "r²SCAN+rVV10, with Bader's analysis of the density", "program": "our DFT code", "known_error": "In our tests on over 100 crystals, our DFT code's and VASP's mean charges of an element differed by 0.01 e in the median, and by about 0.3 e at most, in perchlorates, where our DFT code's match a calculation with all the electrons."}, "notes": ["A Bader charge is not an oxidation state: in a salt it's usually smaller, and in an alloy it also counts how the atoms share the space.", "Our own script averages the atoms' charges, and gives any maximum of the density on a bond between two like atoms of a non-metal or metalloid to those atoms.", "Electrons between the atoms, as in an electride, count as an atom's unless the density has a maximum there.", "The values leave out spin–orbit coupling."], "values": {"mean_charges_e": {"Ca": 1.43, "Sn": -1.31, "S": -1.55}, "mean_basin_volumes_Å3": {"Ca": 14.3, "Sn": 46.3, "S": 32.1}}, "structure": {"cell": {"a": 3.904, "c": 24.32}, "sites": [["Ca", "6c", 0, 0, 0.235], ["Sn", "3a", 0, 0, 0], ["S", "3b", 0, 0, 0.5]], "relaxed_in": "r²SCAN+rVV10", "starting_structure": "a calculated one from the Alexandria database"}, "ground_state": {"method": "r²SCAN+rVV10", "program": "our DFT code", "energy_above_hull_meV_per_atom": 127, "magnetic_order": "none"}, "run_times": {"this_property": ["Our DFT code, r²SCAN+rVV10 single point with Bader charges (4 atoms, 2,646 k-points): 7 s on 16 vCPUs (AMD EPYC)."]}}